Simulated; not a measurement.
{"formula": "YRhZnGe2", "space_group": "I-4m2", "property": "electric field gradients and quadrupole couplings", "method": {"name": "r²SCAN", "program": "dft", "known_error": "In our tests on 74 crystals, 83 quadrupole couplings of various elements lay typically 10% from the measured ones, and within 25% four times in five, though small ones can be far off."}, "notes": ["The gradients are for atoms at rest. Vzz is the tensor's principal value of largest size. A coupling is the size of eQVzz/h, for the isotope's tabulated quadrupole moment Q (Stone, IAEA, INDC(NDS)-0833, 2021)."], "caution": "Some of these results are doubtful; see the notes after them.", "structure": {"cell": {"a": 4.027, "c": 10.8}, "sites": [["Y", "2a", 0, 0, 0], ["Rh", "2c", 0, 0.5, 0.25], ["Zn", "2d", 0, 0.5, 0.75], ["Ge", "4e", 0, 0, 0.3861]], "relaxed_in": "r²SCAN", "starting_structure": "a calculated one from the Alexandria database"}, "values": {"sites": {"Y": {"Vzz_1e21_V_per_m2": 0.86, "asymmetry": 0.0}, "Rh": {"Vzz_1e21_V_per_m2": -0.6, "asymmetry": 0.0}, "Zn": {"Vzz_1e21_V_per_m2": 1.15, "asymmetry": 0.0, "Vzz_axis": "along c", "isotope": "67Zn", "quadrupole_coupling_size_MHz": 3.39, "highest_NQR_line_MHz": 1.02}, "Ge": {"Vzz_1e21_V_per_m2": 5.48, "asymmetry": 0.46, "isotope": "73Ge", "quadrupole_coupling_size_MHz": 26.0, "highest_NQR_line_MHz": 4.25}}}, "ground_state": {"method": "r²SCAN", "program": "dft", "energy_above_hull_meV_per_atom": 33, "magnetic_order": "none"}, "notes_on_the_results": {"notes": ["At Y, Rh and Ge, a coarser mesh of k-points may change the gradient by up to a quarter, or by 0.04 × 10²¹ V/m² where it is small."]}, "run_times": {"this_property": ["r²SCAN single point with electric field gradients, 2 runs (5 atoms): 28 s (2,048 k-points) and 45 s (4,608 k-points) on 4 vCPUs (AMD EPYC)."]}}